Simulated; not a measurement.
{"formula": "PrPt", "space_group": "Pnma", "property": "optical response and colour of a metal", "method": {"name": "r²SCAN", "program": "our DFT code", "known_error": "In our tests on 21 metals, its reflectance near 633 nm missed the measured one by 4 percentage points in the median, but by 19 to 28 in copper, TiN and AuAl₂, and in an earlier test by 38 in VN."}, "notes": ["The spectrum is that of independent particles, without local fields or spin–orbit coupling. The free electrons' damping isn't calculated, but taken as 0.1 eV. The transitions between bands are smeared by 0.1 eV, and their lifetimes, which would smooth peaks and dips, are left out.", "A reflectance is a flat surface's at normal incidence, and the colour is that of its mirror reflection in daylight. They and ε are means over polarisations. The film is free-standing and has that mean ε, and the sunlight is AM1.5G. The sphere is far smaller than the wavelength, and a value for a range is a mean over photon energy. The dip is the lowest clear local minimum from 390 to 750 nm, and its place is only rough.", "The 4f electrons of Pr are held in the core, so every transition from or to them is missing.", "The lowest plasmon is taken as the first energy at which ε₁ rises through zero with an ε₂ under 2, or under 5 if that zero is sharp. The strongest peak of energy loss can lie far higher. Over 8 eV ε₁ often grazes zero, so the plasmon can be many eV wide, and another zero could have counted. Its energy hasn't been tested against measurement.", "The remaining notes are on the crystal's structure and ground state.", "Pr is calculated as trivalent, with its 4f electrons held in the core, so their moment and levels are left out. Its PAW file is pslibrary's, regenerated with an added f projector that was set by agreement with VASP.", "The ground state's values with spin–orbit coupling are our DFT code's without it, plus the changes that VASP finds in r²SCAN, since our DFT code can't add it with our PAW files that hold 4f electrons in the core."], "values": {"unscreened_plasma_energy_of_free_electrons_eV": 3.76, "least_unscreened_plasma_energy_over_polarisations_eV": 3.06, "polarisation_of_plasmon_and_onset": "along b", "lowest_plasmon_eV": 11.65, "interband_onset_eV": null, "reflectance_percent": {"450 nm": 51, "550 nm": 46, "633 nm": 42, "650 nm": 42}, "permittivity_at_633_nm": {"ε1": 6.2, "ε2": 13}, "dip_in_reflectance": {"wavelength_nm": 670, "reflectance_percent": 42}, "interband_ε2": {"0.5 eV": 50, "0.75 eV": 43, "1 eV": 33, "1.25 eV": 20, "1.5 eV": 14, "2 eV": 13, "3 eV": 14, "5 eV": 7.4}, "colour_CIELAB": {"L*": 73, "a*": -2, "b*": -5, "C*": 5}, "sunlight_absorbed_by_an_opaque_piece_percent": 47, "daylight_through_a_10_nm_film_percent": 27, "width_of_hyperbolic_range_eV": 0.0, "absorption_of_a_small_sphere_in_water_um2_per_um3": {"400 to 700 nm": 14, "700 to 1350 nm": 7.9}, "mean_interband_ε2_from_800_to_2500_nm": 31}, "structure": {"cell": {"a": 7.441, "b": 4.602, "c": 5.754}, "sites": [["Pr", "4c", 0.1828, 0.25, 0.1389], ["Pt", "4c", 0.0444, 0.25, 0.652]], "relaxed_in": "r²SCAN", "starting_structure": "a calculated one from the Materials Project"}, "ground_state": {"method": "r²SCAN", "program": "our DFT code", "energy_above_hull_meV_per_atom": 0, "magnetic_order_without_4f_moments": "none"}, "notes_on_the_results": {"notes": ["The free electrons' plasma energy is 3.76 eV (3.9 along a, 4.2 along b and 3.1 along c). The plasmon is given for light polarised along b, where the crystal conducts best. That polarisation's ε₁ first rises through zero at 1.56 eV, but with an ε₂ of 14 that is too damped to count as a plasmon. The lowest zero that is sharp, or has little loss, is the plasmon at 11.65 eV.", "Up to 8 eV, the mean ε₂ of the transitions between bands has a local peak of 19 at 2.5 eV. For light polarised along b, the ε₂ of the transitions between bands is already over 1 at 0.3 eV, the lowest energy that is looked at, so no onset is given. A clear window, in which it stays under 1 just above the plasmon, is looked for only where the plasmon lies under 5 eV.", "At 633 nm, depending on the polarisation, it reflects 46% along a, 40% along b and 42% along c, a contrast of 6 points.", "Between 0.5 and 5 eV, a small sphere of it in water absorbs with its most prominent peak at 1.55 eV, where its cross-section for each volume is 12 μm² per μm³ and ε is −0.45 + 9.9i for the polarisation that absorbs most. By 5 eV that cross-section has risen further, to 70. The sphere's plasmon needs ε₁ near −3.5 and a small ε₂.", "From 2.66 eV to 3.95 eV, ε₁ is negative for one polarisation and positive for another, and that is the widest of several such stretches. But to count as hyperbolic it has to be larger in size than ε₂ in both, and no such range is 0.05 eV wide. Within that stretch it comes nearest at 3.16 eV, where ε is −1.2 + 13i along a, 0.87 + 14i along b and 1.3 + 14i along c."]}, "run_times": {"this_property": ["Our DFT code, r²SCAN single point with independent-particle optics (8 atoms, 320 k-points, 95 empty bands): 28 min on 4 vCPUs (AMD EPYC)."]}}